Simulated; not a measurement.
{"formula": "Ag2HgGeSeS3", "space_group": "Cm", "property": "infrared spectrum", "method": {"name": "r²SCAN, from the harmonic vibrations at Γ and the Born charges", "program": "dft", "known_error": "In our tests of r²SCAN on 200 measured infrared and Raman lines of 41 crystals, half of the frequencies were within 1.6% and nine in ten within 7%, soft ones worst, but no intensity was compared with a measurement."}, "notes": ["By symmetry, the optical modes are 12A′ + 9A″, seen in both Raman and infrared spectra.", "The lines are at their harmonic, transverse frequencies. Stability away from Γ wasn't calculated. Intensities are areas, averaged over directions and for a mole of the formula as it's written. A relative one has the largest as 100. Brackets give the direction of the field that is absorbed. Only the main shares of the kinetic energy are given. A line with no motion named may still stretch bonds.", "The remaining notes are on the crystal's structure and ground state.", "The ground state's two gaps alone don't show whether spin–orbit coupling has inverted the bands.", "r²SCAN puts Cu's and Ag's filled d levels too high, so such a compound's gap is typically 0.6 to 1.1 eV too narrow, and can close."], "caution": "Some of these results are doubtful; see the notes after them.", "structure": {"cell": {"a": 8.126, "b": 7.98, "c": 7.122, "beta": 124.19}, "sites": [["Ag", "4b", 0, 0.2254, 0], ["Hg", "2a", 0.4699, 0, 0.4894], ["Ge", "2a", 0.9721, 0, 0.4809], ["Se", "2a", 0.3249, 0, 0.7403], ["S", "2a", 0.858, 0, 0.7019], ["S", "4b", 0.3693, 0.2762, 0.2513]], "relaxed_in": "r²SCAN", "starting_structure": "a calculated one from the Open Quantum Materials Database"}, "values": {"infrared_active_lines": 21, "strongest_line_cm-1": 345, "its_intensity_km_per_mol": 506, "total_intensity_km_per_mol": 2106, "highest_polar_longitudinal_frequency_cm-1": 384, "lines": [{"frequency_cm-1": 19, "symmetry": "A″ (∥ b)", "relative_intensity": 0, "raman_active": true, "kinetic_energy": "Hg 47%, Ag 41%"}, {"frequency_cm-1": 25, "symmetry": "A′ (⊥ b)", "relative_intensity": 1, "raman_active": true, "kinetic_energy": "Ag 47%, Hg 41%"}, {"frequency_cm-1": 42, "symmetry": "A′ (⊥ b)", "relative_intensity": 1, "raman_active": true, "kinetic_energy": "Hg 60%, Ge 17%"}, {"frequency_cm-1": 43, "symmetry": "A″ (∥ b)", "relative_intensity": 1, "raman_active": true, "kinetic_energy": "Ag 84%"}, {"frequency_cm-1": 57, "symmetry": "A′ (⊥ b)", "relative_intensity": 0, "raman_active": true, "kinetic_energy": "Ag 85%"}, {"frequency_cm-1": 63, "symmetry": "A″ (∥ b)", "relative_intensity": 1, "raman_active": true, "kinetic_energy": "Ag 83%"}, {"frequency_cm-1": 108, "symmetry": "A′ (⊥ b)", "relative_intensity": 15, "raman_active": true, "kinetic_energy": "Ag 34%, Se 26%, Ge 20%"}, {"frequency_cm-1": 109, "symmetry": "A″ (∥ b)", "relative_intensity": 26, "raman_active": true, "kinetic_energy": "Ag 32%, Se 19%, Ge 18%"}, {"frequency_cm-1": 128, "symmetry": "A′ (⊥ b)", "relative_intensity": 20, "raman_active": true, "kinetic_energy": "Ag 39%, Ge 19%, Se 17%"}, {"frequency_cm-1": 153, "symmetry": "A″ (∥ b)", "relative_intensity": 0, "raman_active": true, "kinetic_energy": "Se 58%, Ge 18%"}, {"frequency_cm-1": 173, "symmetry": "A′ (⊥ b)", "relative_intensity": 6, "raman_active": true, "kinetic_energy": "Se 66%"}, {"frequency_cm-1": 214, "symmetry": "A″ (∥ b)", "relative_intensity": 21, "raman_active": true, "kinetic_energy": "S 87%"}, {"frequency_cm-1": 219, "symmetry": "A′ (⊥ b)", "relative_intensity": 24, "raman_active": true, "kinetic_energy": "S 80%"}, {"frequency_cm-1": 225, "symmetry": "A″ (∥ b)", "relative_intensity": 21, "raman_active": true, "kinetic_energy": "S 89%"}, {"frequency_cm-1": 232, "symmetry": "A′ (⊥ b)", "relative_intensity": 10, "raman_active": true, "kinetic_energy": "S 52%, Se 28%, Ge 16%"}, {"frequency_cm-1": 253, "symmetry": "A′ (⊥ b)", "relative_intensity": 35, "raman_active": true, "kinetic_energy": "S 45%, Ge 34%, Se 18%", "motion": "stretches Ge–Se"}, {"frequency_cm-1": 258, "symmetry": "A′ (⊥ b)", "relative_intensity": 20, "raman_active": true, "kinetic_energy": "S 92%"}, {"frequency_cm-1": 263, "symmetry": "A″ (∥ b)", "relative_intensity": 5, "raman_active": true, "kinetic_energy": "S 90%"}, {"frequency_cm-1": 343, "symmetry": "A′ (⊥ b)", "relative_intensity": 37, "raman_active": true, "kinetic_energy": "S 90%", "motion": "stretches Ge–S"}, {"frequency_cm-1": 345, "symmetry": "A″ (∥ b)", "relative_intensity": 100, "raman_active": true, "kinetic_energy": "S 70%, Ge 30%", "motion": "stretches Ge–S"}, {"frequency_cm-1": 367, "symmetry": "A′ (⊥ b)", "relative_intensity": 70, "raman_active": true, "kinetic_energy": "S 68%, Ge 32%", "motion": "stretches Ge–S"}]}, "ground_state": {"method": "r²SCAN", "program": "dft", "energy_above_hull_meV_per_atom": 14, "magnetic_order": "none"}, "notes_on_the_results": {"notes": ["The Born charges, as means over directions and each element's atoms, are 1.19 for Ag, 2.74 for Hg, 2.93 for Ge, −1.76 for Se and −2.10 for S.", "The lowest vibration at Γ, at 19 cm⁻¹, is too near zero to tell whether the crystal would distort.", "Spin–orbit coupling may invert the bands, and these values, which leave it out, could then be far off."]}, "run_times": {"this_property": ["r²SCAN DFPT Γ-point phonons, permittivity and Born charges with their ground state (8 atoms, 200 k-points, 1,680-point non-uniform k-mesh for the field's response in a reduced basis): 34 min on 16 vCPUs (AMD EPYC)."]}}